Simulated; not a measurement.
{"formula": "PtSiSb", "space_group": "Pbca", "property": "band gap", "method": {"name": "HSE06, without phonons or spin–orbit coupling, but for the values that name the coupling", "program": "dft", "known_error": "In our tests on nine compounds of Pd, Pt or Ir without moments, none an oxide, fluoride or chloride, HSE06 missed the measured gap by 0.3 eV on average, either way."}, "notes": ["HSE06's band edges were sought on its k-mesh, at points where the ground state's bands lie at or near their edges, and where its own levels pointed to a narrower gap. So a place that symmetry doesn't fix is usually taken from those bands, and is only rough.", "The change that spin–orbit coupling makes to the gap is from HSE06 made self-consistent with it.", "Coordinates of k are in the reciprocal axes of the conventional cell."], "caution": "The crystal's structure or ground state is in some doubt; see the notes after the results.", "structure": {"cell": {"a": 6.358, "b": 6.375, "c": 11.552}, "sites": [["Pt", "8c", 0.0114, 0.1188, 0.1064], ["Si", "8c", 0.1449, 0.7344, 0.5739], ["Sb", "8c", 0.1161, 0.0066, 0.3271]], "relaxed_in": "r²SCAN", "starting_structure": "a measured one from the Crystallography Open Database"}, "values": {"band_gap_eV": 0.39, "gap_type": "indirect", "valence_top_at": "near k = (0, 0.21, 0.23)", "conduction_bottom_at": "near k = (0, 0, 0.33)", "least_direct_gap_eV": 0.59, "least_direct_gap_at": "near k = (0, 0.17, 0.19)", "band_gap_with_spin_orbit_eV": 0.41, "least_direct_gap_with_spin_orbit_eV": 0.58}, "ground_state": {"method": "r²SCAN", "program": "dft", "energy_above_hull_meV_per_atom": 0, "band_gap_eV": 0.21, "band_gap_with_spin_orbit_eV": 0.23, "magnetic_order": "none"}, "notes_on_the_results": {"notes": ["At their nearest, the two edges' k-points lie 0.21 Å⁻¹ apart.", "The coupling changes the ground state's gap, and its direct gaps on average, by so little that the bands are taken not to be inverted by it.", "The remaining notes are on the crystal's structure and ground state.", "The ground state's band edges weren't searched for again with spin–orbit coupling, so its gap with that may be too wide."]}, "run_times": {"this_property": ["HSE06 single point with band energies, 6 runs (24 atoms): from 45 s (24 k-points, bands at 8 k-points) to 2.8 min (54 k-points, bands at 14 k-points) on 32 vCPUs, summing to 7.4 min.", "HSE06 single point with band energies, 3 runs (24 atoms, 8 k-points): from 46 s (bands at 10 k-points) to 63 s (bands at 8 k-points) on 16 vCPUs (AMD EPYC), summing to 2.7 min.", "HSE06+SOC single point with band energies, 3 runs (24 atoms, 24 k-points): from 12 min (bands at 3 k-points) to 24 min (bands at 11 k-points) on 8 vCPUs (AMD EPYC), summing to 60 min.", "Together these used 13 vCPU-hours."]}}